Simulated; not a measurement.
{"material": "amorphous SiO₂/largely crystalline HfO₂ with an oxide layer of 75% Zr and 25% Nb", "family": "dipole layers between amorphous silica and largely crystalline hafnia", "design": {"dopant": "Nb", "codopant": "Zr", "share": 75}, "added_cations_1e14_per_cm2": {"Nb": 1.81, "Zr": 5.44}, "method": "Learned potentials made this structure. NEP89 quenched the two films, and PET-MAD relaxed them, and then, with every mass set to 25 u, melted the middle of the stack at 5000 K, held it at 3200 K for 4.5 ps, cooled it to 1400 K in 9 ps and then to 100 K, and relaxed it. r²SCAN at 500 eV (PAW, Γ point, dipole correction) then relaxed it for up to 12 steps, towards 0.12 eV/Å. Atoms tagged 0 stayed where the potentials put them, and those tagged 2 moved as one body. The undoped stacks' and crystalline oxides' values were calculated beforehand in the DFT code, with the same PAW files. A threshold shift is the vacuum step of a blank, which is the same stack with a layer of HfO₂, less this stack's.", "check_against_measurements": "This method missed its check: for six elements, differences between mean shifts were 0.32 V off, where 0.25 was allowed and predicting no change gives 0.44. That supports a large change's direction, and not its size. The other quantities are unchecked. No measured shift was compared for Nb. No measured shift was compared for Zr.", "limits": "There is no silicon channel, gate metal or fixed charge, and the layer was put at the interface by hand. The potentials have no explicit long-range electrostatics. PET-MAD's energies favour large dipoles more than r²SCAN's do, so it probably exaggerates differences between layers. The slab's free faces can set its gap. The melt's height is fixed by an assumed volume for each oxide, which the added thickness mostly repeats.", "note": "This is one small glass. Its step scatters from glass to glass by 0.6 to 1.2 V, depending on the layer, so only the mean of many is a prediction. A state's shares are as the DFT code divides it among the atoms, and another division would give other shares.", "zero_of_the_shifts": "The blank only adds HfO₂ to HfO₂, which should shift nothing, yet its vacuum step lies 0.26 ± 0.05 V from that of the stack with no layer, for an unknown cause. So the zero of these shifts is unsure by about that much, and those from the blank were mostly more negative than the measured ones. This layer's mean shift is negative from the blank and positive from the stack with no layer, so the calculation doesn't show which way it moves a threshold.", "threshold_shift_of_all_cells_V": {"mean": -0.087, "standard_error": 0.065, "cells": 128, "mean_from_the_stack_with_no_layer": 0.178}, "r2SCAN": {"vacuum_step_hafnia_less_silica_eV": -1.984, "slab_gap_eV": 3.249, "highest_filled_state_shares": {"O": 0.95, "Si": 0.02, "Hf": 0.0, "Zr": 0.03, "Nb": 0.0}, "lowest_empty_state_shares": {"O": 0.31, "Si": 0.0, "Hf": 0.08, "Zr": 0.01, "Nb": 0.59}, "threshold_shift_V": 0.413, "largest_force_left_eV_per_angstrom": 0.094, "dopants": {"Nb": {"effective_coordination_number": 4.85, "oxygen_bond_angstrom": 1.952, "share_of_its_oxygens_on_Si": 0.25, "share_of_its_oxygens_on_Hf": 0.58}, "Zr": {"effective_coordination_number": 4.65, "oxygen_bond_angstrom": 2.037, "share_of_its_oxygens_on_Si": 0.46, "share_of_its_oxygens_on_Hf": 0.38}}, "Si_O_Si_bridges": 41, "oxygens_on_one_Si": 14, "O_O_bonds": 0}, "structure_from_the_learned_potentials": {"cell_angstrom": [10.5, 10.5, 29.0], "elements": "O Si Si O O Si Si O O Si O O O O O O Si Si O O O O O Si O O O O O Si O O Si Si Si O O O O O Si O Si O O Si O Si O O O O O O Si Si Si O Si O Si O O O O O Si Si Si O O O O O O O Hf O O Hf Hf O Hf O Hf O O Hf O O O Hf O O Hf O Hf O O Hf O O O O Hf O O O Hf Hf O O O Hf O Hf O Hf O O O Hf O Hf O Hf O O O Hf O O Hf O O Hf O Hf O O O Hf O O O O Zr O O Zr O Zr O O O O O O O Zr O Zr O O O Zr O Nb Nb", "tags": "0111011010010010000011001111000001011000110100110100011000110100110110001221211212112121121222211112112222122112222121112112211212111221221121221111111111111111111111111", "positions_angstrom": [[3.617, 1.126, 7.151], [0.027, 1.866, 11.461], [7.915, 0.501, 11.666], [7.93, 0.742, 10.034], [2.63, 7.328, 5.324], [7.975, 7.831, 12.033], [3.009, 1.313, 11.256], [6.095, 4.151, 5.561], [7.879, 9.428, 12.044], [1.507, 3.139, 5.947], [9.418, 0.23, 5.778], [1.98, 8.353, 9.719], [2.141, 4.634, 5.708], [0.182, 6.115, 5.77], [6.157, 3.224, 9.995], [10.441, 2.784, 5.614], [6.279, 2.517, 5.751], [1.749, 6.162, 6.1], [7.219, 9.412, 6.629], [8.988, 1.961, 7.701], [3.182, 10.195, 11.336], [1.738, 7.884, 18.556], [2.459, 2.173, 5.05], [8.832, 9.543, 6.73], [7.217, 4.592, 12.085], [4.926, 8.119, 10.973], [8.167, 7.348, 10.477], [4.834, 0.97, 14.393], [9.32, 8.074, 6.334], [2.61, 7.685, 8.42], [4.846, 8.746, 6.091], [6.202, 2.205, 7.35], [6.778, 5.261, 6.552], [9.58, 9.276, 15.844], [9.443, 6.507, 6.706], [10.388, 1.485, 9.869], [6.651, 1.203, 12.357], [1.699, 2.822, 7.542], [9.465, 6.393, 8.337], [7.808, 2.2, 5.299], [2.188, 8.925, 11.198], [5.86, 5.883, 10.206], [3.26, 8.761, 5.867], [10.375, 5.958, 10.835], [5.09, 1.649, 5.035], [9.194, 1.832, 6.076], [2.942, 1.705, 9.682], [5.417, 1.861, 13.198], [9.324, 9.931, 8.229], [8.313, 4.759, 9.884], [3.969, 6.852, 8.733], [2.619, 8.9, 7.345], [6.53, 4.688, 8.051], [0.722, 9.284, 11.811], [6.836, 4.621, 10.529], [3.077, 2.262, 8.178], [6.088, 8.315, 6.997], [6.265, 6.781, 6.507], [9.108, 6.163, 9.856], [1.557, 1.621, 11.915], [3.602, 1.123, 5.52], [4.19, 2.04, 12.086], [8.343, 5.433, 6.207], [1.749, 6.509, 7.708], [9.325, 1.1, 12.218], [2.589, 7.696, 12.223], [5.746, 3.326, 8.428], [9.153, 0.907, 8.96], [5.249, 7.294, 9.658], [5.972, 8.356, 8.63], [3.092, 10.142, 5.017], [4.138, 3.494, 8.278], [6.648, 4.28, 18.393], [0.256, 7.887, 21.959], [0.304, 9.638, 23.914], [1.362, 9.753, 20.281], [1.67, 9.636, 22.439], [8.124, 9.349, 16.477], [4.146, 9.499, 19.831], [6.919, 2.629, 22.458], [0.021, 7.829, 19.809], [5.508, 0.884, 21.969], [7.922, 2.624, 18.689], [6.665, 2.604, 20.32], [9.511, 4.38, 23.55], [8.869, 4.909, 14.121], [8.363, 9.634, 23.979], [10.482, 4.399, 19.848], [3.852, 4.278, 18.298], [8.03, 4.379, 22.171], [6.743, 0.895, 18.384], [6.919, 6.13, 22.457], [3.106, 9.634, 23.974], [8.365, 6.134, 23.979], [1.67, 2.635, 22.437], [4.072, 6.321, 19.618], [5.376, 7.877, 19.908], [1.373, 6.042, 20.212], [3.196, 9.232, 16.846], [6.922, 9.631, 22.453], [9.336, 6.067, 20.05], [4.626, 8.823, 14.188], [5.549, 2.63, 23.93], [5.503, 4.379, 21.971], [1.669, 6.136, 22.439], [2.785, 7.886, 22.155], [1.366, 1.094, 18.279], [8.033, 7.881, 22.166], [9.509, 7.882, 23.549], [5.282, 4.413, 19.825], [6.59, 6.107, 20.291], [5.505, 7.875, 21.971], [8.364, 2.629, 23.983], [9.511, 0.883, 23.548], [5.55, 6.128, 23.93], [2.606, 9.889, 18.616], [0.253, 4.385, 21.958], [5.345, 0.866, 19.84], [9.259, 1.095, 18.063], [9.379, 9.671, 19.921], [0.306, 2.635, 23.915], [2.758, 2.632, 18.838], [9.339, 2.644, 20.132], [4.252, 4.383, 23.552], [5.548, 9.632, 23.92], [1.527, 7.88, 16.403], [1.401, 2.593, 20.358], [2.787, 0.884, 22.153], [6.593, 7.885, 18.348], [4.252, 7.882, 23.552], [3.902, 1.009, 18.349], [6.642, 9.633, 20.304], [10.46, 0.903, 19.827], [2.783, 4.388, 22.156], [0.305, 6.134, 23.916], [7.93, 9.569, 18.445], [0.258, 0.889, 21.958], [4.253, 0.882, 23.55], [0.91, 5.803, 13.496], [9.139, 7.777, 18.34], [8.036, 0.882, 22.163], [7.864, 6.137, 18.465], [3.106, 2.635, 23.966], [3.106, 6.137, 23.971], [9.179, 4.325, 18.164], [5.956, 3.208, 13.929], [0.306, 1.272, 16.246], [10.314, 3.431, 11.907], [3.12, 6.529, 16.814], [3.489, 10.207, 15.076], [6.78, 7.14, 12.879], [0.699, 7.946, 13.272], [10.139, 7.873, 15.197], [4.829, 5.75, 13.841], [1.962, 8.778, 14.619], [10.171, 3.099, 15.907], [9.834, 0.085, 14.933], [1.417, 4.177, 18.373], [4.186, 2.656, 20.239], [9.695, 5.004, 16.096], [2.088, 1.138, 15.517], [4.659, 7.473, 12.884], [7.891, 5.785, 16.448], [0.326, 9.501, 16.98], [9.311, 7.242, 12.764], [6.633, 5.044, 13.924], [0.648, 6.116, 16.947], [2.55, 5.836, 18.374], [9.995, 5.143, 12.577]]}, "structure_after_r2SCAN": {"cell_angstrom": [10.5, 10.5, 29.0], "elements": "O Si Si O O Si Si O O Si O O O O O O Si Si O O O O O Si O O O O O Si O O Si Si Si O O O O O Si O Si O O Si O Si O O O O O O Si Si Si O Si O Si O O O O O Si Si Si O O O O O O O Hf O O Hf Hf O Hf O Hf O O Hf O O O Hf O O Hf O Hf O O Hf O O O O Hf O O O Hf Hf O O O Hf O Hf O Hf O O O Hf O Hf O Hf O O O Hf O O Hf O O Hf O Hf O O O Hf O O O O Zr O O Zr O Zr O O O O O O O Zr O Zr O O O Zr O Nb Nb", "tags": "0111011010010010000011001111000001011000110100110100011000110100110110001221211212112121121222211112112222122112222121112112211212111221221121221111111111111111111111111", "positions_angstrom": [[3.617, 1.126, 7.151], [-0.074, 1.822, 11.487], [7.823, 0.426, 11.636], [7.858, 0.712, 10.013], [2.63, 7.328, 5.324], [7.937, 7.762, 12.028], [2.914, 1.258, 11.232], [6.095, 4.151, 5.561], [7.836, 9.352, 12.0], [1.507, 3.139, 5.947], [9.418, 0.23, 5.778], [1.938, 8.287, 9.738], [2.141, 4.634, 5.708], [0.182, 6.115, 5.77], [6.155, 3.228, 10.001], [10.441, 2.784, 5.614], [6.279, 2.517, 5.751], [1.749, 6.162, 6.1], [7.219, 9.412, 6.629], [8.988, 1.961, 7.701], [3.07, 10.142, 11.34], [1.589, 7.723, 18.7], [2.459, 2.173, 5.05], [8.832, 9.543, 6.73], [7.339, 4.611, 12.045], [4.876, 8.099, 10.978], [8.163, 7.262, 10.488], [4.653, 0.926, 14.391], [9.32, 8.074, 6.334], [2.61, 7.685, 8.42], [4.846, 8.746, 6.091], [6.202, 2.205, 7.35], [6.778, 5.261, 6.552], [9.435, 9.126, 15.975], [9.443, 6.507, 6.706], [10.306, 1.488, 9.892], [6.523, 1.037, 12.354], [1.699, 2.822, 7.542], [9.465, 6.393, 8.337], [7.808, 2.2, 5.299], [2.103, 8.853, 11.224], [5.869, 5.881, 10.217], [3.26, 8.761, 5.867], [10.329, 5.858, 10.897], [5.09, 1.649, 5.035], [9.194, 1.832, 6.076], [2.9, 1.671, 9.667], [5.298, 1.753, 13.167], [9.324, 9.931, 8.229], [8.324, 4.702, 9.807], [3.969, 6.852, 8.733], [2.619, 8.9, 7.345], [6.53, 4.688, 8.051], [0.634, 9.166, 11.861], [6.865, 4.621, 10.491], [3.077, 2.262, 8.178], [6.088, 8.315, 6.997], [6.265, 6.781, 6.507], [9.126, 6.102, 9.849], [1.466, 1.572, 11.901], [3.602, 1.123, 5.52], [4.099, 1.979, 12.054], [8.343, 5.433, 6.207], [1.749, 6.509, 7.708], [9.222, 1.03, 12.221], [2.536, 7.658, 12.28], [5.746, 3.326, 8.428], [9.102, 0.899, 8.955], [5.246, 7.292, 9.657], [5.972, 8.356, 8.63], [3.092, 10.142, 5.017], [4.138, 3.494, 8.278], [6.499, 4.124, 18.596], [0.061, 7.712, 22.144], [0.11, 9.463, 24.099], [1.194, 9.578, 20.444], [1.476, 9.461, 22.624], [7.992, 9.18, 16.647], [3.983, 9.314, 19.979], [6.725, 2.454, 22.643], [-0.124, 7.676, 19.985], [5.313, 0.709, 22.154], [7.772, 2.464, 18.877], [6.488, 2.432, 20.497], [9.316, 4.205, 23.735], [8.768, 4.835, 14.251], [8.168, 9.459, 24.164], [10.319, 4.232, 20.025], [3.699, 4.111, 18.477], [7.836, 4.204, 22.356], [6.584, 0.724, 18.57], [6.724, 5.955, 22.642], [2.911, 9.459, 24.159], [8.17, 5.958, 24.164], [1.475, 2.46, 22.622], [3.904, 6.168, 19.775], [5.218, 7.708, 20.091], [1.205, 5.884, 20.381], [3.054, 9.091, 16.985], [6.728, 9.456, 22.638], [9.177, 5.902, 20.239], [4.526, 8.751, 14.26], [5.354, 2.454, 24.115], [5.309, 4.204, 22.156], [1.474, 5.961, 22.624], [2.591, 7.711, 22.34], [1.209, 0.929, 18.454], [7.839, 7.706, 22.351], [9.315, 7.707, 23.734], [5.113, 4.251, 20.002], [6.411, 5.94, 20.486], [5.31, 7.7, 22.156], [8.169, 2.454, 24.168], [9.317, 0.708, 23.733], [5.355, 5.953, 24.115], [2.453, 9.723, 18.764], [0.059, 4.21, 22.143], [5.184, 0.694, 20.015], [9.107, 0.938, 18.251], [9.206, 9.518, 20.102], [0.112, 2.46, 24.1], [2.6, 2.476, 19.021], [9.162, 2.476, 20.332], [4.058, 4.208, 23.736], [5.354, 9.457, 24.105], [1.398, 7.743, 16.528], [1.228, 2.429, 20.533], [2.593, 0.709, 22.338], [6.445, 7.715, 18.535], [4.058, 7.707, 23.736], [3.748, 0.849, 18.538], [6.472, 9.46, 20.49], [10.296, 0.742, 20.004], [2.589, 4.213, 22.34], [0.111, 5.958, 24.101], [7.777, 9.398, 18.615], [0.064, 0.714, 22.142], [4.059, 0.707, 23.735], [0.805, 5.737, 13.533], [9.0, 7.624, 18.532], [7.842, 0.707, 22.348], [7.724, 5.978, 18.664], [2.912, 2.46, 24.151], [2.912, 5.962, 24.156], [9.037, 4.15, 18.355], [5.897, 3.123, 13.814], [0.169, 1.109, 16.425], [10.199, 3.363, 12.005], [2.971, 6.357, 16.957], [3.398, 10.102, 15.2], [6.725, 7.098, 12.878], [0.637, 7.865, 13.351], [10.035, 7.759, 15.29], [4.771, 5.682, 13.781], [1.871, 8.664, 14.744], [10.027, 2.938, 16.102], [9.678, -0.038, 15.099], [1.26, 4.026, 18.544], [4.011, 2.492, 20.426], [9.553, 4.85, 16.247], [1.963, 0.971, 15.705], [4.616, 7.443, 12.892], [7.802, 5.664, 16.672], [0.173, 9.344, 17.124], [9.239, 7.172, 12.82], [6.566, 4.954, 13.852], [0.502, 5.98, 17.084], [2.393, 5.678, 18.519], [9.865, 5.081, 12.644]]}, "run_times": ["melt and quench of 2 cells with the learned potential PET-MAD, 64 runs (169 atoms): 2,537 to 5,374 s each on 4 vCPUs (AMD EPYC, Intel Xeon).", "r²SCAN relaxation, 128 runs (169 atoms): 93 to 1,081 s each on 16 vCPUs (AMD EPYC, Intel Xeon).", "HSE06 single point, 4 runs (169 atoms): 486 to 819 s each on 16 vCPUs (AMD EPYC, Intel Xeon)."]}